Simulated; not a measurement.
{"reaction": "Ti(C5Me5)(OMe)3 + H2O → Ti(C5Me5)(OH)(OMe)2 + MeOH", "what": "Exchange of OMe in trimethoxo(pentamethylcyclopentadienyl)titanium with H2O, in the gas", "ligands": {"C5Me5": "pentamethylcyclopentadienyl", "OMe": "methoxo", "OH": "hydroxo"}, "about": "Each species is calculated as one uncharged molecule in vacuum, in its lowest form found, whatever its form in a real solid, liquid or vapour. Molecules are chosen to fill series, and some have never been made.", "series": ["Exchange of OMe in Ti(OMe)3Z with H2O, in the gas", "Exchange of OMe in Ti(C5Me5)(OMe)3 with a co-reactant, in the gas"], "method": {"program": "The DFT code, in Gaussian basis sets, with all electrons and scalar relativity (X2C).", "structures": "Shapes, conformers and spins were searched with the learned potential OrbMol-v2. The lowest few of each spin were then relaxed in PBE0-D3(BJ), which also gave the harmonic vibrations. That used x2c-TZVPPall on C and H, and the energies' basis on other atoms.", "energies": "Single points on those structures, each with a search for lower electronic states, in x2c-TZVPPall (quadruple zeta from K on) with added diffuse functions, and with no counterpoise correction. Open shells are unrestricted, and so is a singlet where that lowers it. Each species has the spin that is lowest in ωB97M-V, which is the main method. ωB97M(2) is a double hybrid.", "CCSD(T)": "On restricted Hartree–Fock orbitals, in x2c-TZVPPall, plus MP2's change on going to x2c-QZVPPall with added diffuse functions. Hf to Hg instead have cc-pwCVTZ-PP and cc-pwCVQZ-PP, with core potentials. The valence is correlated, with any shells just under it, and the rest is frozen. It isn't extrapolated to a complete basis.", "thermal_terms": "An ideal gas at 1 bar, of rigid rotors with PBE0-D3(BJ)'s unscaled harmonic vibrations. The entropy of modes under about 100 cm⁻¹ is damped by Grimme's formula. Only one conformer counts, so entropies and free energies of floppy molecules are rough. All the methods share these terms, and the spin–orbit shift.", "charges_and_bond_orders": "Intrinsic charges and spin populations come from the DFT code's own form of intrinsic atomic orbitals, and bond orders are Wiberg–Mayer indices in similar orbitals.", "spin_orbit_coupling": "Only degenerate radicals' first-order lowering is counted, from their PBE0 orbitals, or for a free atom from the DFT code's built-in PBE atom."}, "check_against_measurements": "This reaction counts as unchecked, as the check had too few cases like it. On 30 measured exchange enthalpies (nearly all the mean, per ligand, of replacing all of a centre's halides, methyls or hydrides with HF or water), ωB97M-V is off by a mean of 5 kJ/mol (11%), and passes the marks that were set beforehand.", "check_of_the_search": "Of 139 random reactions that were searched again, with 2.5 times the effort and other random starts, 0 of 263 species and 2 of 32 saddles came out over 4 kJ/mol lower. The largest fall in a barrier was 41 kJ/mol (13%). The reaction enthalpies moved by a mean of 0.1 kJ/mol (0.04%). That leaves out 1 whose repeat hadn't ended.", "products_less_reactants": {"enthalpy_at_298_K_kJ_per_mol": {"ωB97M-V": 8.9, "PBE0-D3(BJ)": 10.4, "r²SCAN-D4": 10.7, "ωB97M(2)": 11.4, "CCSD(T)": 13.2}, "agreement": "The 5 values agree on its sign. They span 4 kJ/mol, or 49% of ωB97M-V's.", "its_parts_kJ_per_mol": {"ωB97M-V electronic energy": 8.1, "spin–orbit shift": 0.0, "PBE0-D3(BJ) zero-point energy": 3.8, "heating to 298 K": -3.1}, "PBE0-D3(BJ)_entropy_at_298_K_J_per_mol_K": 17, "ωB97M-V_Gibbs_energy_at_1_bar_kJ_per_mol": {"298 K": 4, "500 K": -1, "700 K": -6}, "D3(BJ)_dispersion's_part_of_PBE0's_value_kJ_per_mol": 7.6}, "barrier": {"path": "One step, in the reactant's spin, in which one molecule of the co-reactant binds to the centre, and passes a hydrogen to the leaving ligand's donor atom. No other mechanism was searched, and one may be faster. Any complex of the two reactants isn't calculated here. Where a Lewis acid meets a base such as NH3 or H2O, the barrier from their complex can be higher by 100 kJ/mol or more.", "search": "It's the lowest found in 40 tries with the learned potential OrbMol-v2, refined in PBE0-D3(BJ). Only the potential's own saddle, which lies close by, was followed downhill to both sides.", "check_against_measurements": "This kind of step is unchecked, as the check had no such case. A check on 9 measured activation energies (of β-hydride elimination from alkyls of B, Al and Ga, and of the decay of SiH4, Si2H6 and GeH4) missed its marks, as only 5 gave a saddle in PBE0. With ωB97M-V added for such saddles, 9 of the same cases give one, and ωB97M-V is off by a mean of 10 kJ/mol (6.3%), and most on Si2H6, whose saddle lies under its products. Its changes between like molecules are 83% off, and too few are clear for a verdict.", "from_the_separate_reactants_to_the_saddle_without_tunnelling": {"enthalpy_at_298_K_kJ_per_mol": {"ωB97M-V": 15.4, "PBE0-D3(BJ)": 16.4, "r²SCAN-D4": 5.6, "ωB97M(2)": 15.4}, "agreement": "The 4 values agree on its sign. They span 11 kJ/mol, or 70% of ωB97M-V's.", "its_parts_kJ_per_mol": {"ωB97M-V electronic energy": 21.3, "spin–orbit shift": 0.0, "PBE0-D3(BJ) zero-point energy": 1.8, "heating to 298 K": -7.6}, "PBE0-D3(BJ)_entropy_at_298_K_J_per_mol_K": -178, "ωB97M-V_Gibbs_energy_at_1_bar_kJ_per_mol": {"298 K": 69, "500 K": 103, "700 K": 136}, "D3(BJ)_dispersion's_part_of_PBE0's_value_kJ_per_mol": -14.2}, "saddle_in_PBE0-D3(BJ)": {"imaginary_wavenumber_cm⁻¹": 722, "breaking": [{"bond": "O–H", "length_Å": 1.164, "order": 0.45}, {"bond": "Ti–O", "length_Å": 2.096, "order": 0.4}], "forming": [{"bond": "O–H", "length_Å": 1.227, "order": 0.38}, {"bond": "Ti–O", "length_Å": 2.129, "order": 0.39}], "moving_hydrogen's_intrinsic_charge_e": 0.37, "centre's_intrinsic_charge_e": 1.46, "atoms_Å": "Ti 0.000 0.000 0.000; C 0.619 0.196 -3.337; C 1.069 0.682 -2.006; C 2.048 0.090 -1.169; C 2.865 -1.119 -1.467; C 2.186 0.903 -0.018; C 3.136 0.671 1.103; C 1.290 1.996 -0.140; C 1.119 3.084 0.859; C 0.596 1.855 -1.365; C -0.466 2.752 -1.894; H 1.025 0.825 -4.134; H -0.469 0.216 -3.405; H 0.945 -0.827 -3.524; H 2.398 -1.745 -2.227; H 3.012 -1.730 -0.576; H 3.853 -0.833 -1.838; H 2.734 1.049 2.042; H 4.089 1.175 0.913; H 3.347 -0.391 1.234; H 1.216 2.700 1.875; H 1.877 3.860 0.721; H 0.139 3.551 0.775; H -0.051 3.487 -2.590; H -0.961 3.295 -1.089; H -1.225 2.178 -2.424; C -2.575 -0.903 -0.891; O -1.376 -0.281 -1.221; H -3.343 -0.164 -0.616; H -2.475 -1.612 -0.056; H -2.963 -1.459 -1.752; C 0.120 -2.929 -0.537; O 0.242 -1.793 0.253; H -0.443 -2.723 -1.456; H -0.404 -3.715 0.019; H 1.103 -3.321 -0.818; C 0.369 -0.911 2.970; O 0.305 0.156 2.068; H 1.230 -1.545 2.745; H -0.523 -1.547 2.925; H 0.473 -0.528 3.990; O -1.394 1.233 1.036; H -0.747 0.758 1.879; H -2.305 0.944 0.998"}}, "rates": {"method": "Transition-state theory for this one path, with no tunnelling or recrossing, for a free precursor molecule in 100 Pa of the co-reactant. It's capped where the step or its reverse would outrun the collisions of hard spheres 5 Å across. Where the two bind by over about 90 kJ/mol, most of the precursor can be held as their complex, and reacts more slowly than this. It's the forward rate alone, in the high-pressure limit, so a small molecule at a reactor's pressure can be far slower, and a surface far faster. The rates aren't checked against measurements, and an error of 10 kJ/mol changes one 8-fold at 300 °C. The methods share their entropies, whose error can be tenfold too, and isn't in the spread.", "200 °C": {"log10_of_the_rate_per_s": {"ωB97M-V": -0.9, "PBE0-D3(BJ)": -1.0, "r²SCAN-D4": 0.2, "ωB97M(2)": -0.9}, "spread_across_methods_in_powers_of_ten": 1.2, "in_ωB97M-V": {"set_by": "the saddle", "ΔH_kJ_per_mol": 15, "log10_of_the_prefactor_of_exp(−ΔH/RT)_per_s": 0.8}}, "300 °C": {"log10_of_the_rate_per_s": {"ωB97M-V": -0.4, "PBE0-D3(BJ)": -0.5, "r²SCAN-D4": 0.5, "ωB97M(2)": -0.4}, "spread_across_methods_in_powers_of_ten": 1.0, "in_ωB97M-V": {"set_by": "the saddle", "ΔH_kJ_per_mol": 16, "log10_of_the_prefactor_of_exp(−ΔH/RT)_per_s": 1.0}}, "400 °C": {"log10_of_the_rate_per_s": {"ωB97M-V": -0.1, "PBE0-D3(BJ)": -0.2, "r²SCAN-D4": 0.7, "ωB97M(2)": -0.1}, "spread_across_methods_in_powers_of_ten": 0.8, "in_ωB97M-V": {"set_by": "the saddle", "ΔH_kJ_per_mol": 16, "log10_of_the_prefactor_of_exp(−ΔH/RT)_per_s": 1.2}}}, "species": [{"species": "Ti(C5Me5)(OMe)3", "name": "trimethoxo(pentamethylcyclopentadienyl)titanium", "formula": "C13H24O3Ti", "spin": "singlet", "starts_relaxed": {"by the learned potential": 32, "by DFT, until clearly higher": 2}, "in_PBE0-D3(BJ)": {"bonds_to_the_centre": [{"ligand": "C5Me5", "count": 1, "binds": "by 5 of its 5 possible donor atoms", "distances_Å": {"Ti–C": [2.358, 2.367, 2.377, 2.389, 2.402]}, "sum_of_those_bonds'_orders": 1.1, "ligand's_intrinsic_charge_e": -0.28}, {"ligand": "OMe", "count": 1, "distances_Å": {"Ti–O": 1.815}, "bond_order": 0.94, "relaxed_force_constant_N_per_m": 290, "ligand's_intrinsic_charge_e": -0.38}, {"ligand": "OMe", "count": 1, "distances_Å": {"Ti–O": 1.796}, "bond_order": 0.98, "relaxed_force_constant_N_per_m": 346, "ligand's_intrinsic_charge_e": -0.36}, {"ligand": "OMe", "count": 1, "distances_Å": {"Ti–O": 1.844}, "bond_order": 0.87, "relaxed_force_constant_N_per_m": 297, "ligand's_intrinsic_charge_e": -0.41}], "angles_degrees": {"C5Me5–Ti–O": [110, 118, 119], "O–Ti–O": [101, 103, 105]}, "centre's_charge_e": {"intrinsic": 1.42, "Bader": 2.17}, "dipole_moment_D": 1.41, "highest_filled_level_eV": -6.17, "orbital_gap_eV": 5.64, "zero_point_energy_kJ_per_mol": 913.7, "entropy_at_298_K_J_per_mol_K": 678, "strongest_harmonic_infrared_bands_[cm⁻¹,km/mol]": [[589, 265], [1166, 206], [1188, 282], [1223, 304], [2993, 322]], "atoms_Å": "Ti 0.000 0.000 0.000; C 2.021 2.386 1.408; C 1.768 1.617 0.161; C 0.890 2.023 -0.877; C 0.081 3.274 -0.857; C 0.945 1.048 -1.901; C 0.250 1.075 -3.219; C 1.834 0.025 -1.482; C 2.190 -1.175 -2.292; C 2.348 0.383 -0.209; C 3.350 -0.378 0.591; H 2.470 3.357 1.180; H 2.701 1.854 2.073; H 1.089 2.557 1.949; H -0.403 3.409 0.112; H -0.696 3.267 -1.620; H 0.711 4.151 -1.034; H -0.343 0.173 -3.385; H 0.977 1.146 -4.032; H -0.417 1.932 -3.302; H 1.314 -1.610 -2.777; H 2.900 -0.913 -3.083; H 2.654 -1.951 -1.684; H 4.346 0.061 0.487; H 3.416 -1.416 0.268; H 3.103 -0.379 1.654; C -2.618 0.800 -1.266; O -1.590 -0.046 -0.874; H -2.407 1.266 -2.235; H -2.780 1.600 -0.534; H -3.550 0.233 -1.364; C 0.925 -2.877 0.786; O 0.245 -1.716 0.469; H 0.214 -3.670 1.039; H 1.590 -2.729 1.644; H 1.531 -3.228 -0.058; C -1.503 0.325 2.389; O -0.498 0.841 1.563; H -2.451 0.210 1.850; H -1.668 1.004 3.231; H -1.227 -0.658 2.788"}}, {"species": "H2O", "name": "water", "formula": "H2O", "smiles": "O", "spin": "singlet"}, {"species": "Ti(C5Me5)(OH)(OMe)2", "name": "hydroxodimethoxo(pentamethylcyclopentadienyl)titanium", "formula": "C12H22O3Ti", "spin": "singlet", "starts_relaxed": {"by the learned potential": 32, "by DFT, until clearly higher": 2}, "in_PBE0-D3(BJ)": {"bonds_to_the_centre": [{"ligand": "C5Me5", "count": 1, "binds": "by 5 of its 5 possible donor atoms", "distances_Å": {"Ti–C": [2.355, 2.368, 2.374, 2.379, 2.383]}, "sum_of_those_bonds'_orders": 1.12, "ligand's_intrinsic_charge_e": -0.26}, {"ligand": "OH", "count": 1, "distances_Å": {"Ti–O": 1.833}, "bond_order": 0.94, "relaxed_force_constant_N_per_m": 308, "ligand's_intrinsic_charge_e": -0.42}, {"ligand": "OMe", "count": 1, "distances_Å": {"Ti–O": 1.841}, "bond_order": 0.87, "relaxed_force_constant_N_per_m": 301, "ligand's_intrinsic_charge_e": -0.41}, {"ligand": "OMe", "count": 1, "distances_Å": {"Ti–O": 1.791}, "bond_order": 0.99, "relaxed_force_constant_N_per_m": 361, "ligand's_intrinsic_charge_e": -0.35}], "angles_degrees": {"C5Me5–Ti–O": [110, 116, 120], "O–Ti–O": [102, 104]}, "centre's_charge_e": {"intrinsic": 1.44, "Bader": 2.17}, "dipole_moment_D": 2.29, "highest_filled_level_eV": -6.25, "orbital_gap_eV": 5.8, "zero_point_energy_kJ_per_mol": 839.0, "entropy_at_298_K_J_per_mol_K": 645, "strongest_harmonic_infrared_bands_[cm⁻¹,km/mol]": [[603, 179], [1112, 240], [1224, 427], [2994, 222], [3043, 166]], "atoms_Å": "Ti 0.000 0.000 0.000; C 0.774 2.716 1.824; C 0.492 2.262 0.432; C -0.771 2.229 -0.213; C -2.073 2.674 0.358; C -0.577 1.733 -1.524; C -1.622 1.531 -2.563; C 0.804 1.467 -1.697; C 1.414 0.922 -2.941; C 1.466 1.802 -0.493; C 2.930 1.738 -0.236; H 1.178 3.733 1.833; H 1.504 2.071 2.317; H -0.127 2.719 2.435; H -2.038 2.734 1.444; H -2.885 1.996 0.091; H -2.339 3.666 -0.018; H -1.510 0.555 -3.037; H -1.553 2.299 -3.339; H -2.624 1.580 -2.138; H 0.814 0.102 -3.338; H 1.481 1.693 -3.715; H 2.422 0.545 -2.767; H 3.401 2.709 -0.415; H 3.426 1.020 -0.892; H 3.146 1.460 0.797; O 1.512 -0.868 0.569; H 2.420 -0.717 0.316; C -0.888 -2.434 -1.148; O -0.642 -1.071 -1.352; H -1.156 -2.901 -2.102; H -1.716 -2.589 -0.445; H -0.006 -2.948 -0.748; C -1.952 -0.046 2.444; O -1.127 -0.285 1.362; H -1.567 0.770 3.067; H -2.020 -0.942 3.069; H -2.965 0.221 2.120"}}, {"species": "MeOH", "name": "methanol", "formula": "CH4O", "smiles": "CO", "spin": "singlet"}], "run_times": ["search over shapes, conformers and spins, with the learned potential OrbMol-v2, 4 runs (3 to 41 atoms): 13 to 410 s each on 4 vCPUs (AMD EPYC).", "PBE0-D3(BJ) relaxations and vibrations, in the DFT code, 2 runs (38 to 41 atoms): 629 to 743 s each on 16 vCPUs (AMD EPYC).", "single points in four functionals, with PBE0's charges and bond orders, in the DFT code, 3 runs (38 to 44 atoms): 327 to 530 s each on 16 vCPUs (AMD EPYC).", "PBE0-D3(BJ) relaxations and vibrations, in the DFT code, 2 runs (3 to 6 atoms): 7 to 16 s each on 4 vCPUs (AMD EPYC).", "single points in four functionals, with PBE0's charges and bond orders, in the DFT code, 2 runs (3 to 6 atoms): 13 to 20 s each on 4 vCPUs (AMD EPYC).", "CCSD(T) in a triple-zeta basis, and MP2 in a quadruple-zeta one, in the DFT code, 2 runs (38 to 41 atoms): 132 to 223 s each on one H200.", "CCSD(T) in a triple-zeta basis, and MP2 in a quadruple-zeta one, in the DFT code, 2 runs (3 to 6 atoms): 3 to 5 s each on 4 vCPUs (AMD EPYC).", "search for the saddle point, with the learned potential OrbMol-v2 (44 atoms): 2,582 s on 4 vCPUs (AMD EPYC).", "PBE0-D3(BJ) saddle search and vibrations, in the DFT code (44 atoms): 668 s on 16 vCPUs (AMD EPYC)."]}